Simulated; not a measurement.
{"material": "amorphous SiO₂/largely crystalline HfO₂ with an oxide layer of 75% Be and 25% In", "family": "dipole layers between amorphous silica and largely crystalline hafnia", "design": {"dopant": "In", "codopant": "Be", "share": 75}, "added_cations_1e14_per_cm2": {"Be": 5.44, "In": 1.81}, "method": "Learned potentials made this structure. NEP89 quenched the two films, and PET-MAD relaxed them, and then, with every mass set to 25 u, melted the middle of the stack at 5000 K, held it at 3200 K for 4.5 ps, cooled it to 1400 K in 9 ps and then to 100 K, and relaxed it. r²SCAN at 500 eV (PAW, Γ point, dipole correction) then relaxed it for up to 12 steps, towards 0.12 eV/Å. Atoms tagged 0 stayed where the potentials put them, and those tagged 2 moved as one body. The undoped stacks' and crystalline oxides' values were calculated beforehand in the DFT code, with the same PAW files. A threshold shift is the vacuum step of a blank, which is the same stack with a layer of HfO₂, less this stack's.", "check_against_measurements": "This method missed its check: for six elements, differences between mean shifts were 0.32 V off, where 0.25 was allowed and predicting no change gives 0.44. That supports a large change's direction, and not its size. The other quantities are unchecked. No measured shift was compared for Be. No measured shift was compared for In.", "limits": "There is no silicon channel, gate metal or fixed charge, and the layer was put at the interface by hand. The potentials have no explicit long-range electrostatics. PET-MAD's energies favour large dipoles more than r²SCAN's do, so it probably exaggerates differences between layers. The slab's free faces can set its gap. The melt's height is fixed by an assumed volume for each oxide, which the added thickness mostly repeats.", "note": "This is one small glass. Its step scatters from glass to glass by 0.6 to 1.2 V, depending on the layer, so only the mean of many is a prediction. A state's shares are as the DFT code divides it among the atoms, and another division would give other shares.", "zero_of_the_shifts": "The blank only adds HfO₂ to HfO₂, which should shift nothing, yet its vacuum step lies 0.26 ± 0.05 V from that of the stack with no layer, for an unknown cause. So the zero of these shifts is unsure by about that much, and those from the blank were mostly more negative than the measured ones.", "threshold_shift_of_all_cells_V": {"mean": 0.143, "standard_error": 0.076, "cells": 128, "mean_from_the_stack_with_no_layer": 0.407}, "r2SCAN": {"vacuum_step_hafnia_less_silica_eV": -1.817, "slab_gap_eV": 3.843, "highest_filled_state_shares": {"O": 0.94, "Si": 0.03, "Hf": 0.0, "Be": 0.03, "In": 0.0}, "lowest_empty_state_shares": {"O": 0.53, "Si": 0.02, "Hf": 0.12, "Be": 0.02, "In": 0.31}, "threshold_shift_V": 0.127, "largest_force_left_eV_per_angstrom": 0.089, "dopants": {"Be": {"effective_coordination_number": 2.85, "oxygen_bond_angstrom": 1.534, "share_of_its_oxygens_on_Si": 0.88, "share_of_its_oxygens_on_Hf": 0.12}, "In": {"effective_coordination_number": 4.35, "oxygen_bond_angstrom": 2.092, "share_of_its_oxygens_on_Si": 0.44, "share_of_its_oxygens_on_Hf": 0.56}}, "Si_O_Si_bridges": 39, "oxygens_on_one_Si": 18, "O_O_bonds": 0}, "structure_from_the_learned_potentials": {"cell_angstrom": [10.5, 10.5, 28.0], "elements": "O O O O O O O O O Si O O Si Si O Si Si Si O O O O O O O Si O O O O O Si O O O O O O O O O O Si Si Si O Si O O O Si O O O Si Si O O Si Si Si O Si O Si Si O O Si O Si Si O Hf O O O O O O O Hf Hf O O O Hf Hf O Hf O O O Hf Hf O Hf O O O Hf O O O O O O Hf O O O O Hf O O Hf O Hf Hf O O O O Hf O Hf O O O O O Hf O Hf Hf O Hf Hf O Hf O Hf O O Be Be O O O In O O In O O Be Be O O Be Be", "tags": "10010001001010111010110111011000110111100011001000000010111011111011000022212112122111212112221111111212121121222111112212211211122222122122212211111111111111111", "positions_angstrom": [[2.523, 2.757, 10.052], [7.977, 2.748, 6.888], [0.426, 9.484, 7.47], [2.613, 7.399, 11.65], [2.584, 2.646, 5.76], [4.185, 0.449, 6.222], [9.515, 9.741, 5.284], [1.753, 5.437, 9.99], [2.039, 4.202, 7.787], [7.746, 1.691, 8.084], [0.214, 9.807, 12.363], [6.371, 1.012, 7.627], [2.412, 1.268, 9.538], [0.568, 9.525, 5.844], [5.465, 5.777, 15.35], [5.397, 5.284, 9.652], [9.659, 5.013, 11.29], [9.56, 9.828, 8.258], [6.464, 0.074, 10.234], [1.297, 8.131, 5.346], [6.048, 6.629, 10.171], [1.077, 0.624, 10.248], [8.597, 4.931, 5.646], [0.206, 6.025, 11.942], [7.575, 2.3, 9.552], [3.757, 2.484, 14.184], [0.085, 3.268, 6.258], [0.783, 9.181, 15.06], [9.7, 7.524, 16.914], [8.351, 9.051, 7.503], [9.152, 0.88, 8.088], [5.559, 10.349, 6.88], [4.531, 9.665, 15.71], [8.751, 5.85, 10.2], [2.138, 6.81, 7.522], [7.37, 6.699, 13.772], [9.642, 9.486, 9.838], [6.619, 2.146, 11.941], [0.038, 3.64, 10.658], [9.245, 4.48, 8.23], [2.243, 1.184, 7.913], [7.773, 6.522, 7.598], [5.94, 5.913, 13.828], [3.982, 7.963, 12.164], [9.147, 3.828, 6.722], [1.614, 5.299, 5.464], [5.565, 3.4, 12.111], [8.038, 7.598, 5.261], [1.598, 0.23, 5.511], [6.657, 4.666, 8.857], [1.607, 3.85, 6.268], [4.051, 5.562, 8.78], [10.165, 6.702, 6.626], [6.602, 9.758, 5.74], [7.352, 1.317, 10.808], [1.216, 6.734, 6.187], [3.766, 0.364, 9.855], [9.357, 5.819, 18.759], [5.039, 9.893, 9.705], [2.69, 1.112, 6.343], [1.494, 3.931, 15.302], [4.976, 6.837, 12.824], [10.311, 10.443, 10.985], [4.888, 8.696, 10.873], [7.624, 8.217, 13.284], [8.066, 5.465, 8.778], [5.093, 4.173, 10.788], [9.028, 1.151, 11.275], [8.619, 6.443, 6.225], [5.19, 9.317, 8.111], [2.451, 5.576, 8.535], [8.099, 9.102, 5.891], [5.529, 3.961, 20.922], [4.059, 7.462, 22.309], [2.764, 2.215, 22.684], [1.588, 5.634, 18.977], [5.206, 9.211, 22.735], [6.871, 5.84, 18.92], [0.529, 2.622, 15.226], [8.058, 3.963, 20.732], [7.185, 8.156, 16.893], [6.646, 5.711, 21.213], [1.395, 2.214, 21.209], [1.853, 2.193, 19.009], [9.448, 9.243, 18.761], [6.621, 9.243, 14.139], [1.396, 9.213, 21.207], [0.331, 5.852, 17.234], [10.457, 2.211, 22.736], [2.905, 0.364, 18.678], [4.11, 5.669, 18.892], [2.764, 9.216, 22.682], [2.762, 5.717, 22.683], [4.059, 0.461, 22.312], [8.382, 3.96, 18.574], [4.091, 9.203, 18.935], [2.911, 4.051, 18.655], [4.722, 7.434, 17.342], [6.12, 4.453, 13.188], [0.803, 5.372, 15.329], [5.509, 9.318, 17.484], [2.809, 7.463, 20.725], [1.594, 9.216, 19.054], [5.204, 5.711, 22.734], [1.744, 0.368, 17.013], [8.013, 5.714, 22.688], [6.947, 2.18, 19.008], [5.856, 2.258, 16.974], [0.279, 3.964, 20.923], [6.877, 9.298, 19.125], [0.28, 7.464, 20.922], [10.457, 9.213, 22.735], [9.31, 7.463, 22.315], [5.03, 2.272, 15.192], [9.499, 2.068, 18.723], [5.561, 5.531, 17.346], [7.488, 8.412, 11.728], [0.463, 9.124, 17.266], [4.058, 3.961, 22.313], [8.059, 0.463, 20.73], [9.616, 0.296, 16.76], [8.015, 2.215, 22.689], [8.06, 7.462, 20.73], [0.381, 2.108, 17.149], [1.772, 7.485, 17.141], [6.646, 2.213, 21.214], [4.563, 3.701, 17.565], [6.999, 0.426, 16.904], [4.598, 0.92, 17.858], [2.809, 0.463, 20.726], [5.531, 0.463, 20.922], [9.312, 0.462, 22.313], [0.28, 0.463, 20.918], [1.394, 5.715, 21.209], [3.117, 7.426, 18.625], [5.206, 2.212, 22.739], [6.647, 9.213, 21.212], [8.276, 0.473, 18.625], [5.533, 7.462, 20.921], [9.309, 3.962, 22.316], [8.015, 9.215, 22.687], [8.278, 7.548, 18.549], [2.806, 3.963, 20.728], [10.456, 5.713, 22.737], [10.479, 9.175, 13.721], [1.489, 3.826, 10.21], [7.067, 3.962, 17.034], [8.767, 3.944, 12.125], [9.01, 8.74, 13.999], [2.621, 9.986, 14.905], [2.725, 1.29, 14.171], [2.898, 3.85, 14.522], [8.164, 9.588, 15.694], [9.904, 3.96, 17.25], [1.9, 3.749, 16.948], [5.114, 9.32, 14.343], [1.525, 6.392, 11.291], [3.936, 9.111, 13.323], [4.262, 2.671, 12.672], [6.366, 7.82, 10.93], [9.483, 2.79, 11.451]]}, "structure_after_r2SCAN": {"cell_angstrom": [10.5, 10.5, 28.0], "elements": "O O O O O O O O O Si O O Si Si O Si Si Si O O O O O O O Si O O O O O Si O O O O O O O O O O Si Si Si O Si O O O Si O O O Si Si O O Si Si Si O Si O Si Si O O Si O Si Si O Hf O O O O O O O Hf Hf O O O Hf Hf O Hf O O O Hf Hf O Hf O O O Hf O O O O O O Hf O O O O Hf O O Hf O Hf Hf O O O O Hf O Hf O O O O O Hf O Hf Hf O Hf Hf O Hf O Hf O O Be Be O O O In O O In O O Be Be O O Be Be", "tags": "10010001001010111010110111011000110111100011001000000010111011111011000022212112122111212112221111111212121121222111112212211211122222122122212211111111111111111", "positions_angstrom": [[2.4, 2.759, 10.054], [7.977, 2.748, 6.888], [0.426, 9.484, 7.47], [2.345, 7.532, 11.413], [2.584, 2.646, 5.76], [4.185, 0.449, 6.222], [9.515, 9.741, 5.284], [1.668, 5.425, 9.952], [2.039, 4.202, 7.787], [7.746, 1.691, 8.084], [0.001, 9.837, 12.395], [6.371, 1.012, 7.627], [2.319, 1.273, 9.54], [0.568, 9.525, 5.844], [4.865, 5.914, 15.273], [5.372, 5.223, 9.657], [9.557, 5.004, 11.316], [9.56, 9.828, 8.258], [6.331, 0.113, 10.275], [1.297, 8.131, 5.346], [5.96, 6.521, 10.318], [0.98, 0.622, 10.265], [8.597, 4.931, 5.646], [0.125, 5.991, 11.964], [7.505, 2.3, 9.552], [3.147, 2.709, 14.02], [0.085, 3.268, 6.258], [0.304, 9.407, 15.034], [9.025, 7.856, 16.797], [8.351, 9.051, 7.503], [9.152, 0.88, 8.088], [5.559, 10.349, 6.88], [3.992, 9.905, 15.512], [8.709, 5.868, 10.204], [2.138, 6.81, 7.522], [6.921, 6.857, 13.891], [9.568, 9.491, 9.842], [6.426, 2.178, 11.983], [-0.075, 3.634, 10.684], [9.245, 4.48, 8.23], [2.243, 1.184, 7.913], [7.773, 6.522, 7.598], [5.514, 6.026, 13.812], [3.682, 8.064, 12.021], [9.147, 3.828, 6.722], [1.614, 5.299, 5.464], [5.343, 3.43, 12.132], [8.038, 7.598, 5.261], [1.598, 0.23, 5.511], [6.657, 4.666, 8.857], [1.607, 3.85, 6.268], [4.051, 5.562, 8.78], [10.165, 6.702, 6.626], [6.602, 9.758, 5.74], [7.199, 1.374, 10.832], [1.216, 6.734, 6.187], [3.67, 0.374, 9.861], [8.651, 6.128, 18.614], [4.946, 9.923, 9.68], [2.69, 1.112, 6.343], [0.861, 4.19, 15.132], [4.6, 6.938, 12.768], [10.183, 10.475, 10.988], [4.724, 8.682, 10.781], [7.21, 8.33, 13.289], [8.066, 5.465, 8.778], [5.012, 4.05, 10.699], [8.886, 1.178, 11.302], [8.619, 6.443, 6.225], [5.19, 9.317, 8.111], [2.451, 5.576, 8.535], [8.099, 9.102, 5.891], [4.799, 4.262, 20.814], [3.329, 7.762, 22.201], [2.034, 2.515, 22.576], [0.864, 5.904, 18.848], [4.476, 9.512, 22.626], [6.164, 6.142, 18.838], [-0.138, 2.903, 15.088], [7.328, 4.263, 20.624], [6.502, 8.447, 16.792], [5.916, 6.012, 21.104], [0.665, 2.515, 21.101], [1.133, 2.498, 18.904], [8.751, 9.555, 18.655], [6.137, 9.409, 13.996], [0.666, 9.514, 21.099], [-0.359, 6.168, 17.084], [9.727, 2.512, 22.628], [2.215, 0.666, 18.572], [3.389, 5.952, 18.797], [2.034, 9.517, 22.573], [2.033, 6.018, 22.575], [3.329, 0.762, 22.204], [7.724, 4.25, 18.47], [3.379, 9.484, 18.808], [2.189, 4.333, 18.539], [4.035, 7.698, 17.236], [5.814, 4.572, 13.172], [0.186, 5.641, 15.213], [4.812, 9.596, 17.37], [2.079, 7.764, 20.616], [0.894, 9.53, 18.951], [4.474, 6.011, 22.626], [1.083, 0.686, 16.916], [7.283, 6.015, 22.58], [6.236, 2.458, 18.92], [5.177, 2.528, 16.915], [-0.451, 4.264, 20.814], [6.164, 9.59, 19.018], [-0.45, 7.764, 20.813], [9.727, 9.514, 22.626], [8.58, 7.763, 22.206], [4.276, 2.55, 15.185], [8.799, 2.358, 18.59], [4.875, 5.79, 17.287], [7.239, 8.421, 11.726], [-0.171, 9.432, 17.156], [3.328, 4.261, 22.204], [7.329, 0.764, 20.622], [8.968, 0.586, 16.628], [7.285, 2.516, 22.581], [7.33, 7.762, 20.622], [-0.289, 2.389, 17.006], [1.092, 7.76, 17.055], [5.916, 2.514, 21.106], [3.914, 3.951, 17.585], [6.34, 0.713, 16.801], [3.93, 1.155, 17.748], [2.079, 0.764, 20.618], [4.801, 0.764, 20.814], [8.582, 0.762, 22.205], [-0.45, 0.764, 20.81], [0.664, 6.015, 21.1], [2.428, 7.706, 18.526], [4.476, 2.513, 22.631], [5.917, 9.513, 21.104], [7.585, 0.766, 18.533], [4.803, 7.763, 20.813], [8.579, 4.263, 22.208], [7.285, 9.516, 22.579], [7.588, 7.862, 18.442], [2.076, 4.264, 20.62], [9.726, 6.014, 22.629], [10.012, 9.308, 13.724], [1.367, 3.826, 10.195], [6.409, 4.234, 16.96], [8.629, 3.954, 12.136], [8.541, 8.956, 14.007], [2.109, 10.181, 14.619], [2.125, 1.499, 13.895], [2.205, 4.052, 14.239], [7.526, 9.87, 15.609], [9.279, 4.256, 17.166], [1.316, 3.975, 16.76], [4.63, 9.507, 14.182], [1.358, 6.407, 11.197], [3.52, 9.263, 13.117], [3.959, 2.805, 12.634], [6.138, 7.8, 10.937], [9.366, 2.795, 11.484]]}, "run_times": ["melt and quench of 2 cells with the learned potential PET-MAD, 64 runs (161 atoms): 4,097 to 6,039 s each on 4 vCPUs (AMD EPYC).", "r²SCAN relaxation, 128 runs (161 atoms): 120 to 942 s each on 16 vCPUs (AMD EPYC, Intel Xeon).", "HSE06 single point, 4 runs (161 atoms): 430 to 622 s each on 16 vCPUs (AMD EPYC)."]}